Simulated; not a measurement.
{"formula": "Sr7Sn3O2", "space_group": "Cmmm", "property": "relaxed structure and formation energy", "method": {"name": "r²SCAN", "program": "dft", "known_error": "On alloys and other crystals with few anions or none in our tests, it missed measured formation enthalpies by 0.05 eV per atom and volumes by 1.5% on average. Its competing phases and elements may have used one too. Put on one zero, their energies agreed within 0.13 meV per atom in nine of ten, but about one magnetic run in fifty ended in another state."}, "notes": ["A learned potential took the relaxation's first steps, and DFT finished it. No distortion of lower symmetry was looked for, except any that an order of spins or orbitals brings, so the crystal may be unstable against one.", "The values with spin–orbit coupling rest on a further run, with no atom moved. All the others leave it out.", "The hull is built from a list of measured and predicted phases of these elements, in the same method. Most of those were relaxed by a learned potential and then loosely by DFT, which in a few left the potential's cell as it was.", "The states at the Fermi level are averaged over about 0.1 eV.", "A label such as Sr1 counts that element's sites, in the structure's order.", "Our list of phases has no other structure of this formula, so none was compared."], "structure": {"cell": {"a": 5.206, "b": 25.895, "c": 5.052}, "sites": [["Sr", "2a", 0, 0, 0], ["Sr", "4i", 0, 0.2011, 0], ["Sr", "4i", 0, 0.3995, 0], ["Sr", "4j", 0, 0.0983, 0.5], ["Sn", "2c", 0.5, 0, 0.5], ["Sn", "4j", 0, 0.3074, 0.5], ["O", "4i", 0, 0.0994, 0]], "relaxed_in": "r²SCAN", "before_relaxation": {"source": "a calculated one from the Alexandria database", "space_group": "Cmmm", "cell": {"a": 5.223, "b": 26.218, "c": 5.078}, "sites": [["Sr", "2a", 0, 0, 0], ["Sr", "4i", 0, 0.2011, 0], ["Sr", "4i", 0, 0.3994, 0], ["Sr", "4j", 0, 0.0982, 0.5], ["Sn", "2c", 0.5, 0, 0.5], ["Sn", "4j", 0, 0.3066, 0.5], ["O", "4i", 0, 0.0992, 0]]}}, "values": {"formation_energy_eV_per_atom": -1.448, "energy_above_hull_meV_per_atom": 99, "cohesive_energy_eV_per_atom": 3.78, "band_gap_eV": 0.0, "states_at_fermi_level_per_eV_per_atom": 0.35, "unenhanced_sommerfeld_coefficient_mJ_per_K2_per_mol_of_atoms": 0.83, "density_g_per_cm3": 4.88, "volume_Å3_per_atom": 28.38, "magnetic_order": "none", "formation_energy_with_spin_orbit_eV_per_atom": -1.45, "band_gap_with_spin_orbit_eV": 0.0, "states_at_fermi_level_with_spin_orbit_per_eV_per_atom": 0.33, "dimensions_of_bonding": 3, "is_polar": false, "nearest_neighbours_Å": {"Sr–O": 2.53, "Sr–Sn": 3.48}, "neighbours": {"Sr1, Sr3 and Sr4": "2 O at 2.53 to 2.60 Å (179 to 180° apart), 8 Sr at 3.59 to 3.68 Å and 4 Sn at 3.48 to 3.64 Å", "Sr2": "1 O at 2.64 Å, 6 Sr (2 at 3.63, 2 at 3.67 and 2 at 3.68 Å) and 6 Sn (4 at 3.63 and 2 at 3.73 Å)", "Sn1": "12 Sr (8 at 3.63 and 4 at 3.64 Å) [cuboctahedron]", "Sn2": "10 Sr at 3.48 to 3.73 Å", "O": "6 Sr at 2.53 to 2.64 Å [OSr₆ octahedron]"}, "shortest_distances_of_other_pairs_Å": {"Sn–Sn": 3.95}, "lowest_mixture_of_other_formulas": [{"formula": "Sr3SnO", "space_group": "Pm-3m", "share_of_atoms": 0.833, "formation_energy_eV_per_atom": -1.698, "structure_is_from": "the Materials Project"}, {"formula": "SrSn", "space_group": "Cmcm", "share_of_atoms": 0.167, "formation_energy_eV_per_atom": -0.795, "structure_is_from": "the Materials Project"}], "energy_above_that_mixture_meV_per_atom": 99}, "notes_on_the_results": {"notes": ["The formation energy is relative to fcc Sr (ferromagnetic in r²SCAN, unlike the real metal; the moments lower it by about 8 meV per atom), grey Sn and O₂ molecules.", "No lower state came from starting with parallel or opposed spins."]}, "run_times": {"relaxation_and_ground_state": ["The learned potential PET-MAD, first guess at the structure, which DFT may not use (12 atoms): 14 s on 4 vCPUs (Intel Xeon).", "r²SCAN single point, 7 runs: from 13 s (12 atoms, 120 k-points, light settings) to 54 s (12 atoms, 100 k-points, spin-polarised, light settings) on 4 vCPUs, summing to 2.8 min.", "r²SCAN single point (12 atoms, 100 k-points, spin-polarised, light settings): 3 s on one H100 GPU.", "r²SCAN single point, 3 runs (24 atoms, spin-polarised, light settings): from 9 s (50 k-points) to 11 s (60 k-points) on 16 vCPUs, summing to 30 s.", "r²SCAN relaxation (12 atoms, 100 k-points, 6 steps): 22 s on 4 vCPUs (Intel Xeon 6975P-C).", "r²SCAN single point with band energies (12 atoms, 128 k-points, bands at 125 k-points): 68 s on 4 vCPUs (Intel Xeon Platinum 8259CL).", "r²SCAN single point with density of states (12 atoms, 60 k-points, 480-point k-mesh for the density of states): 29 s on 4 vCPUs (Intel Xeon 6975P-C).", "r²SCAN+SOC single point with density of states (12 atoms, 60 k-points, 480-point k-mesh for the density of states): 4 s on one H100 GPU.", "Together these used 28 vCPU-minutes and 6 s of an H100."]}}